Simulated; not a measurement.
{"formula": "TaNb2W", "space_group": "P4/mmm", "property": "electric field gradients and quadrupole couplings", "method": {"name": "r²SCAN", "program": "dft", "known_error": "In our tests on 74 crystals, 83 quadrupole couplings of various elements lay typically 10% from the measured ones, and within 25% four times in five, though small ones can be far off."}, "notes": ["The gradients are for atoms at rest. Vzz is the tensor's principal value of largest size. A coupling is the size of eQVzz/h, for the isotope's tabulated quadrupole moment Q (Stone, IAEA, INDC(NDS)-0833, 2021).", "Spin–orbit coupling is left out, which can move the gradients at and beside Ta and W. In our tests it moved some heavy elements' by next to nothing, and Bi's in Bi₂Se₃ by over half.", "We haven't compared a gradient at W with measurement, so the known error doesn't cover it."], "caution": "Some of these results are doubtful; see the notes after them.", "values": {"sites": {"Ta": {"Vzz_1e21_V_per_m2": -0.37, "asymmetry": 0.0, "isotope": "181Ta", "quadrupole_coupling_size_MHz": 28.0, "highest_NQR_line_MHz": 6.0}, "Nb": {"Vzz_1e21_V_per_m2": 3.2, "asymmetry": 0.92, "Vzz_axis": "at right angles to c", "isotope": "93Nb", "quadrupole_coupling_size_MHz": 24.8, "highest_NQR_line_MHz": 3.83}, "W": {"Vzz_1e21_V_per_m2": 1.1, "asymmetry": 0.0}}}, "structure": {"cell": {"a": 4.616, "c": 3.263}, "sites": [["Ta", "1a", 0, 0, 0], ["Nb", "2e", 0, 0.5, 0.5], ["W", "1c", 0.5, 0.5, 0]], "relaxed_in": "r²SCAN", "starting_structure": "a calculated one from the Alexandria database"}, "ground_state": {"method": "r²SCAN", "program": "dft", "energy_above_hull_meV_per_atom": 51, "magnetic_order": "none"}, "notes_on_the_results": {"notes": ["By Löwdin's projections, Nb's d orbitals hold 4.39 electrons, and dxy + dx²−y² − (dxz + dyz)/2 − dz² is −0.05, with z along the axis of Vzz. These counts move charge from anions to cations, so they compare only between sites with like neighbours, and to about 0.03 electron. A positive imbalance makes Vzz more positive, but uneven p orbitals, which aren't counted, often outweigh it.", "At Ta and W, a coarser mesh of k-points may change the gradient by up to a quarter, or by 0.04 × 10²¹ V/m² where it is small.", "Where the asymmetry is near 1, Vzz's sign and axis say little.", "The remaining notes are on the crystal's structure and ground state.", "Another structure of this formula, one from OQMD in space group F-43m, lies 32 meV per atom below the crystal."]}, "run_times": {"this_property": ["r²SCAN single point with electric field gradients (4 atoms, 13,872 k-points): 24 s on 16 vCPUs (Intel Xeon).", "r²SCAN single point with electric field gradients (4 atoms, 5,508 k-points): 37 s on 4 vCPUs (Intel Xeon).", "r²SCAN single point (4 atoms, 2,800 k-points): 27 s on 4 vCPUs (Intel Xeon).", "Together these used 11 vCPU-minutes."]}}